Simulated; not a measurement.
{"formula": "Ba4SrSn5O15", "space_group": "P4/mmm", "property": "surface energy and band edges", "of": {"face": "(1 0 2)", "terminations": ["SrO, with SnO2 at 0.38 Å beneath it as cut", "SnO2, with BaO at 0.37 Å, SnO2 at 0.78 Å, BaO at 1.15 Å, SnO2 at 1.53 Å, BaO at 1.92 Å, SnO2 at 2.28 Å and BaO at 2.69 Å beneath it as cut"]}, "method": {"name": "r²SCAN on a slab, with HSE06 for the band edges that are marked so", "program": "dft", "known_error": "In our tests on ten faces, ionisation energies were on average 0.4 eV off in HSE06 and 0.8 in r²SCAN, and up to 1.1 and 1.7 too low (MgO), and seven faces' affinities 0.3 and 0.4 eV off on average, and up to 0.9 and 1.2; the surface energy is untested."}, "notes": ["The band edges given are the crystal's own.", "The surface stress is rough: in our test on one face of a metal, it went from 0.8 to 1.9 N/m with the mesh and the thickness.", "The slab's two sides differ, so its energy and stress are their means, and any pair of numbers is in the order of the terminations.", "The slab is bare and stoichiometric. A learned potential (PET-OMat) chose its cut and starting positions, from which r²SCAN relaxed it, with its middle held. A reconstruction may have been missed.", "The values leave out spin–orbit coupling.", "The remaining notes are on the crystal's structure and ground state.", "The gap of an oxide of Zn, Cd, In or tetravalent Sn in r²SCAN is often half the real one."], "caution": "Some of these results are doubtful; see the notes after them.", "values": {"mean_surface_energy_J_per_m2": 1.59, "ionisation_energy_eV": [5.24, 5.55], "electron_affinity_eV": [3.62, 3.93], "ionisation_energy_hse06_eV": [5.84, 6.08], "electron_affinity_hse06_eV": [3.28, 3.52], "work_function_eV": [4.72, 5.03], "mean_tensile_surface_stress_averaged_over_directions_N_per_m": 0.3, "outer_atoms_move_out_from_slab_middle_A": [{"Sr": -0.4, "O": -0.17}, {"O": {"least": 0.01, "greatest": 0.31}, "Sn": -0.02}]}, "structure": {"cell": {"a": 4.117, "c": 20.585}, "sites": [["Ba", "2g", 0, 0, 0.1979], ["Ba", "2g", 0, 0, 0.3994], ["Sr", "1a", 0, 0, 0], ["Sn", "1d", 0.5, 0.5, 0.5], ["Sn", "2h", 0.5, 0.5, 0.098], ["Sn", "2h", 0.5, 0.5, 0.2989], ["O", "1c", 0.5, 0.5, 0], ["O", "2e", 0, 0.5, 0.5], ["O", "2h", 0.5, 0.5, 0.1985], ["O", "2h", 0.5, 0.5, 0.3995], ["O", "4i", 0, 0.5, 0.0963], ["O", "4i", 0, 0.5, 0.2988]], "relaxed_in": "r²SCAN", "starting_structure": "a calculated one from the Materials Project", "slab": {"atoms": 125, "thickness_A": 19.1, "surface_cell": {"a": 4.12, "b": 22.17, "gamma": 90.0}}}, "ground_state": {"method": "r²SCAN", "program": "dft", "energy_above_hull_meV_per_atom": 7, "magnetic_order": "none"}, "notes_on_the_results": {"notes": ["The slab has no gap, because its faces have states of their own or charge passes between them. Moments or a larger reconstruction could open a gap and lower the energy.", "HSE06 was run on a mesh that is coarse for a slab with no gap, so its band edges are less sure.", "The cut breaks 19.7 Ba–O (2.91 to 2.93 Å), 7.7 Sn–O (2.06 to 2.07 Å) and 6.6 Sr–O (2.86 to 2.91 Å) bonds per nm², for the two new faces together.", "Another cut of this face, which the learned potential puts about as low or lower, wasn't calculated to the end or failed a check."]}, "run_times": {"this_property": ["The learned potential PET-OMat, first guess at the structure, which DFT may not use (25 atoms): 13 s on 4 vCPUs (AMD EPYC).", "The learned potential PET-OMat, screening and relaxations of candidate slabs, 5 runs: from 40 s (at most 128 atoms, 1 face) to 6.3 min (at most 128 atoms, 12 faces) on 16 vCPUs, summing to 12 min.", "r²SCAN single point, 23 runs: from 21 s (50 atoms, 25 k-points, cell with vacuum) to 14 min (125 atoms, 42 k-points, cell with vacuum) on 16 vCPUs (Intel Xeon), summing to 1.7 h.", "r²SCAN single point, 12 runs: from 16 s (25 atoms, 30 k-points) to 5.6 min (25 atoms, 714 k-points) on 4 vCPUs, summing to 15 min.", "r²SCAN relaxation in a fixed cell, 3 runs (cell with vacuum): from 16 s (25 atoms, 16 k-points, 5 steps) to 2.2 min (75 atoms, 4 k-points, 6 steps) on 4 vCPUs (Intel Xeon), summing to 3.1 min.", "r²SCAN relaxation in a fixed cell, 9 runs (cell with vacuum): from 40 s (50 atoms, 36 k-points, 4 steps) to 13 min (125 atoms, 18 k-points, 8 steps) on 16 vCPUs (Intel Xeon), summing to 42 min.", "r²SCAN single point with band energies, 3 runs (cell with vacuum): from 63 s (50 atoms, 49 k-points, bands at 23 k-points) to 6.7 min (125 atoms, 14 k-points, bands at 15 k-points) on 16 vCPUs (Intel Xeon), summing to 8.9 min.", "r²SCAN single point with band energies, 2 runs (25 atoms, bands at 1 k-point): 14 s (25 k-points) and 18 s (36 k-points) on 4 vCPUs (Intel Xeon).", "HSE06 single point with band energies (25 atoms, 36 k-points, bands at 1 k-point): 20 s on 16 vCPUs (AMD EPYC).", "HSE06 single point, 4 runs (cell with vacuum): from 43 s (25 atoms, 16 k-points) to 6.2 min (75 atoms, 5 k-points) on 16 vCPUs (Intel Xeon), summing to 13 min.", "Together these used 49 vCPU-hours.", "These runs were for 8 cuts of its faces together."]}}